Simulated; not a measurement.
{"formula": "BaBi2Ga2O7", "space_group": "C2", "property": "band gap under pressure", "method": {"name": "r²SCAN, from cells of slightly less and more volume with the shape and atoms relaxed, at 0 K", "program": "dft", "known_error": "In our tests of r²SCAN on nine mostly stiff crystals without moments, the gap's dE/d ln V was on average 1.0 eV from the measured one and its dE/dP 7 meV per GPa, though a soft crystal's error per GPa can be many times that."}, "notes": ["The slopes leave out spin–orbit coupling, which can change them.", "The remaining notes are on the crystal's structure and ground state.", "With spin–orbit coupling a gap in r²SCAN is usually too narrow, so it needn't be nearer the real one than the gap without."], "values": {"gap_slope_with_pressure_meV_per_GPa": -85.1, "gap_slope_with_log_volume_eV": 2.93, "least_direct_gap_slope_with_log_volume_eV": 2.37, "hydrostatic_bulk_modulus_GPa": 34.4}, "structure": {"cell": {"a": 9.858, "b": 5.453, "c": 8.574, "beta": 111.51}, "sites": [["Ba", "2a", 0, 0, 0], ["Bi", "4c", 0.2115, 0.9691, 0.6447], ["Ga", "4c", 0.0586, 0.5046, 0.719], ["O", "2b", 0, 0.6159, 0.5], ["O", "4c", 0.0827, 0.1714, 0.7436], ["O", "4c", 0.0816, 0.5966, 0.198], ["O", "4c", 0.2275, 0.6848, 0.8127]], "relaxed_in": "r²SCAN", "starting_structure": "a calculated one from the Alexandria database"}, "ground_state": {"method": "r²SCAN", "program": "dft", "energy_above_hull_meV_per_atom": 41, "band_gap_eV": 3.43, "band_gap_with_spin_orbit_eV": 3.31, "magnetic_order": "none"}, "notes_on_the_results": {"notes": ["With 2% less and more volume (steps of 0.02 in ln V), and the shape and atoms relaxed, the pressure changes by +0.72 and −0.65 GPa, which is a bulk modulus of 34.4 GPa. Each 1% of volume changes a by 0.04%, b by 0.33% and c by 0.61%, and the angles too.", "The r²SCAN gap changes by −56 meV when squeezed and by +62 meV when stretched, so dE/d ln V is 2.93 eV and dE/dP is −85.1 meV per GPa.", "The least direct gap changes by −45 meV when squeezed and by +50 meV when stretched, so its dE/d ln V is 2.37 eV and its dE/dP is −68.7 meV per GPa.", "The remaining notes are on the crystal's structure and ground state.", "Without spin–orbit coupling, a wide gap in r²SCAN of an oxide of Bi is typically within about 10% of the measured edge of absorption."]}, "run_times": {"this_property": ["r²SCAN relaxation in a fixed cell, 9 runs (12 atoms, 192 k-points): from 13 s (4 steps) to 32 s (6 steps) on 16 vCPUs (AMD EPYC), summing to 3.5 min.", "r²SCAN single point with band energies, 3 runs (12 atoms, 48 k-points): from 27 s to 29 s (both of those: bands at 64 k-points) on 4 vCPUs (AMD EPYC), summing to 84 s.", "Together these used 62 vCPU-minutes."]}}